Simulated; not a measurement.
{"formula": "Na2BaNpBr8", "space_group": "P2/m", "property": "relaxed structure and formation energy", "method": {"name": "r²SCAN+rVV10", "program": "dft", "known_error": "On compounds of Pa to Cm in our tests, with or without rVV10, it missed over 50 measured formation enthalpies by 0.07 to 0.08 eV per atom and 147 volumes by 2.2% on average."}, "notes": ["A learned potential took the relaxation's first steps, and DFT finished it. No distortion of lower symmetry was looked for, except any that an order of spins or orbitals brings, so the crystal may be unstable against one.", "The values with spin–orbit coupling rest on a further run, with no atom moved and the spins started along c. All the others leave it out. With Pa to Cm we haven't tested the coupling's effect on the formation energy against measurement, and it can differ much between functionals and between programs.", "The hull is built from a list of measured and predicted phases of these elements, in the same method. Most of those were relaxed by a learned potential and then loosely by DFT, which in a few left the potential's cell as it was.", "In our tests the cohesive energies of Th to Cm missed by up to 1 eV per atom.", "A label such as Br1 counts that element's sites, in the structure's order.", "The formation energy is relative to bcc Na, bcc Ba, α-Np and solid Br₂.", "Our list of phases has no other structure of this formula, so none was compared.", "A partly filled 5f shell has several states in r²SCAN, and a calculation can end in one that is up to 0.1 eV per atom above the lowest, with another gap and another ranking of the magnetic orders.", "The moments on neptunium are the spins alone, without the orbital moment, which opposes the spin and is usually as large or larger. The real moments on neptunium, and their order, may be quite different, or they may vanish.", "Neptunium has no stable isotope, so this crystal is radioactive.", "Its gap is called direct or indirect in the zone of the magnetic cell, which is twice as large as the crystal's primitive cell and folds its bands. r²SCAN puts the filled 5f levels of neptunium too high and the empty ones too low, so the real gap may be much wider than r²SCAN's, as it was by 1.5 to 2 eV in our tests of three dioxides.", "r²SCAN+rVV10 can choose the wrong magnetic order, or give one to a crystal that really has none."], "caution": "Some of these results are doubtful; see the notes after them.", "structure": {"cell": {"a": 6.696, "b": 9.182, "c": 6.821, "beta": 90.82}, "sites": [["Na", "2i", 0, 0.2411, 0], ["Ba", "1g", 0.5, 0, 0.5], ["Np", "1h", 0.5, 0.5, 0.5], ["Br", "2m", 0.237, 0, 0.1279], ["Br", "2n", 0.2569, 0.5, 0.1701], ["Br", "4o", 0.2565, 0.2854, 0.6539]], "relaxed_in": "r²SCAN+rVV10", "before_relaxation": {"source": "a calculated one from the Alexandria database", "space_group": "P2/m", "cell": {"a": 6.964, "b": 9.353, "c": 7.083, "beta": 91.16}, "sites": [["Na", "2i", 0, 0.237, 0], ["Ba", "1g", 0.5, 0, 0.5], ["Np", "1h", 0.5, 0.5, 0.5], ["Br", "2m", 0.2201, 0, 0.1511], ["Br", "2n", 0.2495, 0.5, 0.1917], ["Br", "4o", 0.2779, 0.2868, 0.6651]]}}, "values": {"formation_energy_eV_per_atom": -1.849, "energy_above_hull_meV_per_atom": 70, "cohesive_energy_eV_per_atom": 3.62, "band_gap_eV": 1.09, "gap_is_direct": true, "least_direct_gap_eV": 1.09, "density_g_per_cm3": 4.2, "volume_Å3_per_atom": 34.95, "magnetic_order": "antiferromagnetic", "kind_of_order_is_decided_in_this_method": false, "net_moment_μB_per_formula_unit": 0.0, "formation_energy_with_spin_orbit_eV_per_atom": -1.844, "band_gap_with_spin_orbit_eV": 1.06, "dimensions_of_bonding": 3, "is_polar": false, "nearest_neighbours_Å": {"Np–Br": 2.76, "Na–Br": 2.85, "Ba–Br": 3.07}, "neighbours": {"Na": "6 Br (2 at 2.85, 2 at 2.97 and 2 at 3.15 Å) [NaBr₆ octahedron, uneven bonds, angles 78 to 101°]", "Ba": "6 Br (2 at 3.07 and 4 at 3.27 Å) [BaBr₆ octahedron, angles 73 to 107°]", "Np": "6 Br (2 at 2.76 and 4 at 2.77 Å) [NpBr₆ octahedron]", "Br1": "2 Na at 2.85 Å and 1 Ba at 3.07 Å", "Br2": "1 Np at 2.76 Å and 2 Na at 3.15 Å", "Br3": "1 Np at 2.77 Å, 1 Na at 2.97 Å and 1 Ba at 3.27 Å"}, "lowest_mixture_of_other_formulas": [{"formula": "Na2NpBr6", "space_group": "P-3m1", "share_of_atoms": 0.75, "formation_energy_eV_per_atom": -1.706, "structure_is_by_analogy": true}, {"formula": "BaBr2", "space_group": "Pnma", "share_of_atoms": 0.25, "formation_energy_eV_per_atom": -2.556, "structure_is_from": "the Materials Project"}], "energy_above_that_mixture_meV_per_atom": 70}, "notes_on_the_results": {"notes": ["The lowest orders that were compared lie within 1 meV per magnetic atom of each other, so in this method the crystal would order only below about 10 K, if at all, unless other pairs of spins couple more strongly.", "Through its 6 Br, Na shares edges with 2 Na, and corners with 4 Ba and 4 Np. Through its 6 Br, Ba shares edges with 2 Np, and corners with 8 Na. Through its 6 Br, Np shares edges with 2 Ba, and corners with 8 Na.", "The magnetic order is undecided, since the lowest states are too close to rank with confidence.", "The gap depends on the order: in r²SCAN+rVV10 and on the same k-points, another state, with a net moment of 3.0 μB per formula unit, has a gap that is 0.07 eV narrower."]}, "run_times": {"relaxation_and_ground_state": ["The learned potential PET-OMat, first guess at the structure, which DFT may not use (12 atoms): 10 s on 4 vCPUs (AMD EPYC).", "r²SCAN+rVV10 single point, 6 runs (12 atoms): from 44 s (24 k-points, light settings) to 3.6 min (24 k-points, spin-polarised) on 4 vCPUs (Intel Xeon), summing to 12 min.", "r²SCAN+rVV10 single point, 10 runs (spin-polarised): from 27 s (24 atoms, 12 k-points, light settings) to 5.6 min (24 atoms, 16 k-points, light settings) on 16 vCPUs (Intel Xeon), summing to 19 min.", "r²SCAN+rVV10 relaxation (12 atoms, 24 k-points, spin-polarised, 13 steps): 4.6 min on 16 vCPUs (Intel Xeon).", "r²SCAN+rVV10 single point with band energies, 3 runs (24 atoms, spin-polarised): from 2.0 min (12 k-points, bands at 11 k-points) to 5.8 min (48 k-points, bands at 46 k-points) on 16 vCPUs (Intel Xeon), summing to 12 min.", "r²SCAN+rVV10+SOC single point with band energies (24 atoms, 12 k-points, bands at 11 k-points): 8.2 min on 16 vCPUs (Intel Xeon).", "Together these used 13 vCPU-hours."]}}